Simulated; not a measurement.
{"formula": "CaLaCuSn", "space_group": "F-43m", "property": "orbital make-up of the electronic states", "method": {"name": "r²SCAN, with Löwdin's projections of the states", "program": "our DFT code", "known_error": "In our tests on 61 crystals, our DFT code and VASP agreed within 0.05 eV on a centre and 1 point on a share nine times in ten, but another choice of orbitals often changes a share by 10 to 60% of itself, and typically moves a centre by 0.1 eV, or by 0.3 for an early metal's d and 0.7 for a metal's p."}, "notes": ["Our DFT code projects the states on free atoms' orbitals, made orthogonal by Löwdin's method, and our own script averages over energy, so counts and shares are approximate.", "A shell's centre is the mean energy of the middle 80% of its filled states, over all its element's atoms, and its marks are the means around their 10% and 90% points. Its count includes its share of the bonds, so a formally empty shell has one too.", "Energies are from the Fermi level, and states are counted down to −12 eV, or −17 for La 5d, Sn 5s and Sn 5p. A shell may have gaps between its marks, so its centre is a mean and needn't be a level. Weight in a distant band can pull a mark far out, and the centre too.", "Densities of states are of both spins, and are converged to about 5%, except beside narrow peaks and in dips. Those at the Fermi level are averaged over about 0.1 eV, so beside a steep edge they take in its tail.", "The rest of the states lies in shells that aren't named, such as most elements' outer s, or in no orbital, as between the atoms. Most metals' empty p shells aren't projected on, so their neighbours' counts and shares take in part of that weight.", "The empty d shell of Ca is projected on for the shares, and not for the counts.", "The d shells of Ca and La are wide enough to take in part of the neighbours' states, so their weight in the filled states and at the Fermi level can be too high.", "The f shell of La is empty in the free atom, so its count is mixed in from other states, and its weight in the filled states and at the Fermi level depends much on the projection.", "These states are calculated without spin–orbit coupling, which would split Sn 5p."], "values": {"filled_shells": {"La 5d": {"electrons_per_atom": 2.4, "centre_eV": -2.31, "lower_mark_eV": -5.4, "upper_mark_eV": -0.8}, "La 4f": {"electrons_per_atom": 0.2, "centre_eV": -1.4, "lower_mark_eV": -3.2, "upper_mark_eV": -0.3}, "Cu 3d": {"electrons_per_atom": 9.8, "centre_eV": -2.76, "lower_mark_eV": -3.0, "upper_mark_eV": -2.3}, "Sn 5s": {"electrons_per_atom": 1.5, "centre_eV": -7.46, "lower_mark_eV": -7.8, "upper_mark_eV": -5.8}, "Sn 5p": {"electrons_per_atom": 3.4, "centre_eV": -2.02, "lower_mark_eV": -3.7, "upper_mark_eV": -0.9}}, "states_at_the_fermi_level_per_eV_per_atom": 0.3, "mean_states_per_eV_per_atom_in_ranges_from_the_fermi_level": {"−1.5 to 0 eV": 0.46, "−0.3 to 0 eV": 0.2, "0 to 0.3 eV": 0.55, "0 to 1.5 eV": 1.02}, "shares_at_the_fermi_level_percent": {"La 5d": 45, "Ca 3d": 17, "Sn 5p": 11, "La 4f": 7, "Cu 3d": 2, "Sn 5s": 1, "the rest": 16}, "states_at_the_fermi_level_per_eV_per_atom_of_its_element": {"Ca 3d": 0.2, "La 5d": 0.54, "La 4f": 0.088, "Cu 3d": 0.03, "Sn 5s": 0.017, "Sn 5p": 0.13}}, "structure": {"cell": {"a": 7.556}, "sites": [["Ca", "4a", 0, 0, 0], ["La", "4b", 0.5, 0.5, 0.5], ["Cu", "4c", 0.25, 0.25, 0.25], ["Sn", "4d", 0.75, 0.75, 0.75]], "relaxed_in": "r²SCAN", "starting_structure": "a calculated one from the Alexandria database"}, "ground_state": {"method": "r²SCAN", "program": "our DFT code", "energy_above_hull_meV_per_atom": 132, "magnetic_order": "none"}, "notes_on_the_results": {"notes": ["Within 1.5 eV of the Fermi level the density of states, per eV and atom and averaged over about 0.1 eV, is highest (2.39) at the upper end of that range. Within 1.5 eV of the Fermi level it is lowest (0.19) at −0.15 eV."]}, "run_times": {"this_property": ["Our DFT code, r²SCAN single point with density of states, 2 runs (4 atoms, 8×8×8 k-mesh, 15×15×15 k-mesh for the density of states): 42 to 49 s each on 4 vCPUs (Intel Xeon).", "Of these, the runs added for the analysis of the shells (methods run: r²SCAN) used 2.8 vCPU-minutes.", "Of these, the runs added for the analysis of the Fermi level (methods run: r²SCAN) used 3.3 vCPU-minutes.", "A calculation may also rest on runs that weren't added for it."]}}